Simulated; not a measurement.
{"formula": "Ce2Re3Si5", "space_group": "P4/mnc", "property": "magnetic ground state among collinear orders", "method": {"name": "r²SCAN", "program": "dft", "known_error": "On compounds of Ce, Yb and the actinides in our tests, it told rightly whether a magnet has a net moment or is an antiferromagnet in 29 of 41, and gave moments to 30 of 43 that have no magnetic order. Its competing phases and elements may have used any of our builds. Put on one zero, their energies agreed within 0.13 meV per atom in nine of ten, but about one magnetic run in fifty ended in another state."}, "notes": ["The moments are spins alone, and a site's is that within a sphere whose radius is about 0.4 of its atom's shortest bond.", "A label such as Re2 counts that element's sites, in the structure's order.", "The values with spin–orbit coupling rest on a further run, with no atom moved and the spins started along c. All the others leave it out.", "r²SCAN leaves the 4f electron of trivalent Ce at the Fermi level, which can make an insulator a metal. A partly filled 4f shell has several states in r²SCAN, and a calculation can end in one that is up to 0.1 eV per atom above the lowest.", "The moment on Ce is the spin alone, without the orbital moment, which opposes the spin and is usually larger."], "caution": "Some of these results are doubtful; see the notes after them.", "structure": {"cell": {"a": 10.997, "c": 5.611}, "sites": [["Ce", "8h", 0.0752, 0.2371, 0], ["Re", "4d", 0, 0.5, 0.25], ["Re", "8h", 0.3554, 0.6246, 0], ["Si", "4e", 0, 0, 0.2553], ["Si", "8g", 0.1726, 0.6726, 0.25], ["Si", "8h", 0.1841, 0.4768, 0]], "relaxed_in": "r²SCAN", "starting_structure": "a calculated one from the Materials Project"}, "values": {"magnetic_order": "antiferromagnetic", "kind_of_order_is_decided_in_this_method": true, "net_moment_μB_per_formula_unit": 0.0, "site_moments_μB": {"Ce": [0.47, -0.47], "Re2": [0.05, -0.05]}, "with_spin_orbit": {"sizes_of_spin_moments_μB": {"Ce": 0.28}}, "without_it_on_the_same_k_points": {"sizes_of_spin_moments_μB": {"Ce": 0.46}}, "list_of_orders": [{"order": "the ground state's order (spins opposed in none of the Ce–Ce pairs at 3.88 Å, all at 4.04 Å, all at 5.95 Å and none at 6.00 Å)", "energy_meV_per_magnetic_atom": -5.4}, {"order": "spins opposed in none of the Ce–Ce pairs at 3.88 Å, half at 4.04 Å, half at 5.95 Å and all at 6.00 Å", "energy_meV_per_magnetic_atom": -4.7}, {"order": "spins opposed in none of the Ce–Ce pairs at 3.88 Å, half at 4.04 Å, half at 5.95 Å and none at 6.00 Å", "energy_meV_per_magnetic_atom": -4.4}, {"order": "spins opposed in half of the Ce–Ce pairs at 3.88 Å, half at 4.04 Å, half at 5.95 Å and none at 6.00 Å (0.4 μB on Ce)", "energy_meV_per_magnetic_atom": -2.0}, {"order": "parallel spins (0.3 μB on Ce)", "energy_meV_per_magnetic_atom": 0}]}, "measured": ["Measurements find no magnetic order, down to 2 K, by magnetic susceptibility, on a single crystal (Sanki et al., arXiv:2111.12597, 2021)."], "ground_state": {"method": "r²SCAN", "program": "dft", "energy_above_hull_meV_per_atom": 0}, "notes_on_the_results": {"notes": ["By their coarse meshes of k-points, the list's energies can be several meV off.", "Spins are parallel out to 3.87 Å, and opposed in all of the Ce–Ce pairs at 4.05 Å and in none at 5.47 Å. The spins form alternating (001) layers, 2.8 Å apart. DFT often gives a metal weak moments that the real one lacks, so this one's may not be real.", "This is the lowest state found from 36 collinear starts. The list's distances and energies, per Ce, are from rougher runs with fewer k-points, on the structure relaxed from parallel spins. With the two compared states relaxed and with the full k-points, this state lies 6.2 meV per Ce below parallel spins. The list leaves out further states, from −1.2 up."]}}